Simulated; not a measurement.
{"formula": "GeAsTe3", "space_group": "P2_1/m", "property": "Bader charges", "method": {"name": "r²SCAN+rVV10, with Bader's analysis of the density", "program": "our DFT code", "known_error": "In our tests on over 100 crystals, our DFT code's and VASP's mean charges of an element differed by 0.01 e in the median, and by about 0.3 e at most, in perchlorates, where our DFT code's match a calculation with all the electrons."}, "notes": ["Sites are numbered by element in the order of the structure's list, and are given only where an element's atoms differ by 0.05 e or more.", "A Bader charge is not an oxidation state: in a salt it's usually smaller, and in an alloy it also counts how the atoms share the space.", "Our own script averages the atoms' charges, and gives any maximum of the density on a bond between two like atoms of a non-metal or metalloid to those atoms.", "Electrons between the atoms, as in an electride, count as an atom's unless the density has a maximum there.", "The values leave out spin–orbit coupling."], "caution": "The crystal's structure or ground state is in some doubt; see the notes after the results.", "values": {"mean_charges_e": {"Ge": 0.43, "As": 0.18, "Te": -0.2}, "charges_of_unlike_sites_e": {"Te1": -0.25, "Te2": -0.07, "Te3": -0.29}, "mean_basin_volumes_Å3": {"Ge": 18.4, "As": 20.1, "Te": 34.9}}, "structure": {"cell": {"a": 7.128, "b": 3.934, "c": 10.529, "beta": 103.98}, "sites": [["Ge", "2e", 0.2267, 0.25, 0.0036], ["As", "2e", 0.3803, 0.25, 0.3507], ["Te", "2e", 0.5157, 0.25, 0.8295], ["Te", "2e", 0.7468, 0.25, 0.495], ["Te", "2e", 0.9672, 0.25, 0.1656]], "relaxed_in": "r²SCAN+rVV10", "starting_structure": "a calculated one from the Alexandria database"}, "ground_state": {"method": "r²SCAN+rVV10", "program": "our DFT code", "energy_above_hull_meV_per_atom": 52, "magnetic_order": "none"}, "notes_on_the_results": {"notes": ["The remaining notes are on the crystal's structure and ground state.", "Another structure of this formula, one built by analogy with a form of SnGeTe₃, in space group P-31m, whose strongest bonds, judged by their lengths, form layers, lies 37 meV per atom below the crystal."]}, "run_times": {"this_property": ["Our DFT code, r²SCAN+rVV10 single point with Bader charges (10 atoms, 336 k-points): 17 s on 16 vCPUs (AMD EPYC)."]}}